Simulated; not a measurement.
{"formula": "Tl2Pd3(P2O7)2", "space_group": "Imma", "property": "orbital make-up of the electronic states", "method": {"name": "r²SCAN, with Löwdin's projections of the states", "program": "our DFT code", "known_error": "In our tests on 61 crystals, our DFT code and VASP agreed within 0.05 eV on a centre and 1 point on a share nine times in ten, but another choice of orbitals often changes a share by 10 to 60% of itself, and typically moves a centre by 0.1 eV, or by 0.3 for an early metal's d and 0.7 for a metal's p."}, "notes": ["Our DFT code projects the states on free atoms' orbitals, made orthogonal by Löwdin's method, and our own script averages over energy, so counts and shares are approximate.", "A shell's centre is the mean energy of the middle 80% of its filled states, over all its element's atoms, and its marks are the means around their 10% and 90% points. Its count includes its share of the bonds, so a formally empty shell has one too.", "What a shell has below the lowest energy that is counted, as in the 2s bands of N, O and F, is left out, so its count can be short.", "Energies are from the valence-band top, and states are counted down to −12 eV, or −17 for Tl 6s. A shell may have gaps between its marks, so its centre is a mean and needn't be a level. Weight in a distant band can pull a mark far out, and the centre too.", "The shares of the highest filled and the lowest empty state are means over any states that are degenerate with them. Those within 0.3 eV can differ, since a flatter band nearby can outweigh that state.", "The rest of the states lies in shells that aren't named, such as most elements' outer s, or in no orbital, as between the atoms. Most metals' empty p shells aren't projected on, so their neighbours' counts and shares take in part of that weight.", "These states are calculated without spin–orbit coupling, which would split Tl 6p.", "The remaining notes are on the crystal's structure and ground state.", "In our tests on compounds of Rh, Ir, Pd, Pt or Au with oxygen or a halogen, the gap in r²SCAN was typically 30 to 50% narrower than HSE06's, which may itself be too wide."], "values": {"filled_shells": {"Tl 6s": {"electrons_per_atom": 1.9, "centre_eV": -3.17, "lower_mark_eV": -5.5, "upper_mark_eV": -1.6}, "Tl 6p": {"electrons_per_atom": 0.4, "centre_eV": -3.91, "lower_mark_eV": -7.2, "upper_mark_eV": -0.8}, "Pd 4d": {"electrons_per_atom": 8.6, "centre_eV": -1.57, "lower_mark_eV": -5.6, "upper_mark_eV": -0.3}, "P 3p": {"electrons_per_atom": 1.1, "centre_eV": -6.51, "lower_mark_eV": -9.5, "upper_mark_eV": -3.1}, "O 2p": {"electrons_per_atom": 5.0, "centre_eV": -4.26, "lower_mark_eV": -7.8, "upper_mark_eV": -1.6}}, "shares_within_0.3_eV_of_the_valence_band_top_percent": {"Pd 4d": 65, "O 2p": 30, "Tl 6s": 1, "the rest": 4}, "shares_within_0.3_eV_of_the_conduction_band_bottom_percent": {"Pd 4d": 57, "O 2p": 28, "P 3p": 3, "Tl 6p": 1, "the rest": 11}, "shares_of_the_highest_filled_state_percent": {"Pd 4d": 66, "O 2p": 26, "Tl 6s": 1, "Tl 6p": 1, "the rest": 7}, "shares_of_the_lowest_empty_state_percent": {"Pd 4d": 60, "O 2p": 25, "P 3p": 3, "the rest": 12}}, "structure": {"cell": {"a": 10.011, "b": 14.091, "c": 10.034}, "sites": [["Tl", "8h", 0, 0.0258, 0.3116], ["Pd", "4a", 0, 0, 0], ["Pd", "4c", 0.25, 0.25, 0.25], ["Pd", "4e", 0, 0.25, 0.55], ["P", "16j", 0.2187, 0.1495, 0.978], ["O", "8i", 0.1682, 0.25, 0.9209], ["O", "16j", 0.1324, 0.142, 0.5545], ["O", "16j", 0.1426, 0.0733, 0.9028], ["O", "16j", 0.1867, 0.1465, 0.1269]], "relaxed_in": "r²SCAN", "starting_structure": "a calculated one from the Materials Project"}, "ground_state": {"method": "r²SCAN", "program": "our DFT code", "energy_above_hull_meV_per_atom": 0, "magnetic_order": "none"}, "run_times": {"this_property": ["Our DFT code, r²SCAN single point with density of states (46 atoms, 4×4×4 k-mesh, 8×8×8 k-mesh for the density of states): 4.2 min on 16 vCPUs (AMD EPYC)."]}}